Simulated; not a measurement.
{"formula": "Sc3AsO7", "space_group": "C222_1", "property": "effective masses", "method": {"name": "r²SCAN without spin–orbit coupling or phonons, as the bare bands' conductivity masses, averaged over each edge's carriers at 300 K", "program": "The DFT code and BoltzTraP2 26.3.1", "known_error": "In our tests against HSE06 with spin–orbit coupling, r²SCAN's mean masses were 8% off for the electrons of 12 semiconductors and 13% off for the holes of nine, which were mostly too light."}, "notes": ["A carrier's mass is the harmonic mean over directions.", "The distance to the next band is the least at one k-point, among the states within 0.1 eV of the edge.", "Coordinates of k are in the reciprocal axes of the conventional cell.", "The remaining notes are on the crystal's structure and ground state.", "The gap in r²SCAN is typically 20 to 30% too narrow, by our tests."], "values": {"electron_mass_mₑ": 1.6, "electron_masses_by_direction_mₑ": {"along a": 1.1, "along c": 1.5, "along b": 3.7}, "electron_density_of_states_mass_mₑ": 1.8, "effective_density_of_conduction_states_at_300_K_per_cm3": 5.9e+19, "conduction_bottom_at": "Γ", "distance_to_the_next_conduction_band_eV": 0.44, "hole_mass_mₑ": 1.5, "hole_masses_by_direction_mₑ": {"along a": 0.85, "along c": 2.1, "along b": 2.7}, "hole_density_of_states_mass_mₑ": 1.6, "effective_density_of_valence_states_at_300_K_per_cm3": 5e+19, "valence_top_at": "zone-boundary point k = (0, 1, 0)", "distance_to_the_next_valence_band_eV": 0.39}, "structure": {"cell": {"a": 6.989, "b": 9.729, "c": 6.885}, "sites": [["Sc", "4a", 0.0318, 0, 0], ["Sc", "8c", 0.2326, 0.268, 0.7546], ["As", "4a", 0.5018, 0, 0], ["O", "4b", 0, 0.1285, 0.25], ["O", "4b", 0, 0.5646, 0.25], ["O", "4b", 0, 0.8576, 0.25], ["O", "8c", 0.1806, 0.3718, 0.0362], ["O", "8c", 0.1964, 0.3775, 0.4708]], "relaxed_in": "r²SCAN", "starting_structure": "a calculated one from the Alexandria database"}, "ground_state": {"method": "r²SCAN", "program": "dft", "energy_above_hull_meV_per_atom": 18, "magnetic_order": "none"}, "run_times": {"this_property": ["r²SCAN single point with band energies, 5 runs (22 atoms, 48 k-points): from 13 s (bands at 48 k-points) to 37 s (bands at 320 k-points) on 16 vCPUs (AMD EPYC), summing to 2.5 min.", "BoltzTraP2, band interpolation and Boltzmann transport (22 atoms, 5 bands, 501 irreducible k-points): 6 s on 4 vCPUs (AMD EPYC).", "Together these used 40 vCPU-minutes."]}}